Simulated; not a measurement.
{"title": "A matched pair for the selective deposition of HfO₂: HfCp(NMe₂)₃, with SiMe₂(nOct)(NMe₂) as the inhibitor, on Cu(111) and on SiO₂", "precursor": "HfCp(NMe₂)₃ [(cyclopentadienyl)tris(dimethylamido)hafnium]", "inhibitor": "SiMe₂(nOct)(NMe₂) [(dimethylamino)dimethyl(octyl)silane]", "co-reactant": "H₂O [water]", "series": ["Selective deposition: HfCp(NMe₂)₃ [(cyclopentadienyl)tris(dimethylamido)hafnium], after each inhibitor, on two surfaces. The first is bare Cu(111), and the second is amorphous SiO₂ with 4.1 OH per nm²"], "method": "Plane-wave PAW DFT, on periodic slabs. Learned potentials quenched any glass and proposed the poses and paths, and r²SCAN+rVV10 refined the lowest, so it gives the structures, bond lengths and charges. The other functionals' energies are single points on those structures, with hybrids only where the slab has a gap. A lower pose or path may exist, and only a few sorts of first reaction were searched. On a layer those were up to three sorts at what is left of the surface, and one attack on the inhibitor.", "known_errors": "Such calculations failed our test of whether they predict a measured selectivity. A kinetic rule, which we fixed beforehand, turned their energies into a call of growth on one surface, on the other, or with no selectivity. It was right for 22 of 50 published cases (44%), where always saying “no selectivity” is right for 25. Of the 25 selective cases it got 6 and had 3 backwards, and it called 9 of the other 25 selective. Where all the functionals agreed it was right for 19 of 38. On 24 further cases it got 11, as does that same guess. This tests the slabs, the energies and that rule together, and says nothing of any one energy's accuracy. The simpler comparisons of rates that are given here weren't tested themselves, and neither they nor the methods' agreement should be read as a forecast of whether or where a film grows. Each surface is one small, ideal patch, which is taken to stay as it is. A rate is that of the most reactive site that was found, however scarce, so a face with few such sites can seem as reactive as one with many. Steps, grain boundaries, dirt, later reactions, the precursor's decomposition in the gas and the growth of nuclei are left out, so a ratio of first steps' rates isn't a film's selectivity. This method's transition states missed our check against measurements: r²SCAN+rVV10 put 18 of 19, mostly of small molecules on silicon and metals, lower against the gas than experiments do, and was off by 0.38 eV on average (76% of their mean size, or 3.7 decades in a rate at 250 °C), and rev-vdW-DF2 by 0.30 eV (59%). A second check judged r²SCAN+rVV10's mean errors by pass marks that we fixed beforehand. Its measurements are mostly of small molecules, and its desorptions mostly of weakly bound ones, near 200 K. The 55 free-energy barriers to desorption from metals were 22% off, mostly too high, which passes, but is no better than guessing one value for all (rev-vdW-DF2 was 30% off, mostly too low, and misses). Without Au and Ag r²SCAN+rVV10's error is 32%, which would miss. The 31 on bare oxides and graphite were 18% off, which passes (rev-vdW-DF2 was 29% off, and misses). The 20 prefactors of desorption were 1.5 decades off, mostly too high, which only just passes, but is no better than guessing one value for all. The 16 free-energy barriers to a first reaction on metals were 26% off, mostly too low, which misses (rev-vdW-DF2 was 26% off, mostly too low, and misses). The 14 free-energy barriers to a layer's decomposition on metals were 51% off, mostly too high, which misses, and is no better than guessing one value for all (rev-vdW-DF2 was 50% off, and misses). The worst was four times too high, in a perfect layer that left its fragments no free site, and 3 more layers gave no value. The 10 chances that a precursor reacts at a collision were 4.2 decades off, too high in 8, which misses, and is no better than guessing one value for all (rev-vdW-DF2 was 4.0 decades off, too high in 8, and misses). About half of those references are our estimates from the dose that saturates a face, whereas the calculation is for its best site. The 12 chances that H₂ or CH₄ reacts at a collision with a metal were 1.6 decades off, too high in 12, which passes (rev-vdW-DF2 was 1.0 decades off, too high in 10, and passes). The 43 full layers' densities were 27% off, which misses. On metals the outcome was right for 42 of 43 molecules that react on heating, and 18 of 27 that leave whole, which misses. Another 5 of its slowest cases hadn't ended. No rate was checked for a precursor of Mo, Ru or Hf, on a native oxide, or for any precursor on a layer. The SiO₂ slab isn't in its lowest form. The values here count from the slab as it was prepared, unless they say otherwise.", "definitions": "Energies are electronic ones, in eV, with no zero-point term. A binding energy, a top and a reaction energy count from the surface and the molecule apart, and are negative where they lie lower. A reaction's top is its highest saddle, or what stands in for one, and its products may lie higher still. Its barrier is that top above the whole molecule's bound state, as it's given. No barrier was searched between that state and the gas or a path's start, so the desorption barrier is taken as the binding's size. A reaction's values are those of the site where its path was followed, and its product may lie lower at another. A table of the fastest reaction's rates takes each method's own fastest at each temperature. But on a layer each reaction's way in from the gas was followed too, and gives the top where it's the harder step. A layer's loss counts from the intact layer, with any co-reactant apart. It's that of one of the better-held molecules, so a weaker one may go sooner, and the last ones later. A method that has no value for it is given r²SCAN+rVV10's in the fates. Those and the uptakes are a freshly dosed layer's, before any co-reactant. A star marks what is bound to the surface, and ·H a molecule or ligand that has taken up a hydrogen.", "rates": {"about": "Rates are by transition-state theory, from each named method's energies on r²SCAN+rVV10's structures, with a value for each temperature. The spread is the range of the methods' logarithms. rev-vdW-DF2 and optB88-vdW are close kin, so their agreement shows little. Gases are ideal, with their translation, rigid rotation, symmetry number and spin. Calculated vibrations are r²SCAN+rVV10's harmonic ones, of the whole molecule and of the surface's light atoms that it engages. A small imaginary one counts as real, and any under 50 cm⁻¹ is raised to that. Estimated vibrations come from a rule of ours, which turns a gas's rigid motions into soft vibrations and is fitted to calculated ones, so their prefactors are only typical ones. On 919 calculated states, most of them outside that fit, it misses the free energy's thermal part by 12% on average (about 13-fold in a rate at 280 °C), and by far more with bulky ligands, so it's shifted to match a like calculated state where there is one. For a bulky precursor that is bonded or reacting on an insulator's layer, that shift instead comes from fits of ours to how tightly its structure is held, made on about 4,000 calculated states. With each face left out in turn, they miss those states' thermal part by 5% on average (about threefold in a rate at 250 °C). They're less sure in the most crowded states, and at a top that is no saddle. On a conductor's layer the same fits are used, and are less sure, since they were made on insulators. They're corrected there by half of their mean miss on the clean face, for that precursor or else for others. Every site is taken to cover 0.2 nm², to match the calculated one, to ignore its neighbours and to trap each molecule that strikes it while it's empty. Desorption follows from that by detailed balance. “At once” marks a constant over kT/h, about 10¹³ s⁻¹, where this theory fails and no spread is given. A reaction's rate is how fast an unreacted site is converted for good, if that were its only reaction. A product can fall back until its by-product leaves, or until a further step uses it up, which is assumed to take a second. Only the time that a site spends unreacted is counted, so a rate can exceed that step's. A layer's group that leaves as a molecule counts as lost only once it's in the gas. An H atom that splits off an arriving molecule on a metal is assumed not to return. The rate includes the wait for a molecule, so it can't exceed the collisions, and methods that all reach that limit may still differ on the barrier. Tunnelling, other conformers and a weakly bound molecule's free gliding are left out, so the spread isn't the whole error. These are single steps on an ideal face, and not rates of growth.", "celsius": [150, 250, 350], "pressures_Pa": {"precursor": 10, "inhibitor": 100, "co-reactant": 100}}, "surfaces": {"Cu(111)": {"is": "bare Cu(111)", "work_function_eV": {"r²SCAN+rVV10": 4.93}}, "SiO₂": {"is": "amorphous SiO₂ with 4.1 OH per nm²", "note": "This is one patch of 1.5 nm² of one glass, whose sites differ from each other and from other patches'. It has strained small rings, and hollows about 5 Å deep.", "slab's_band_edges_from_the_vacuum_eV": {"r²SCAN+rVV10": {"highest_filled": -8.15, "lowest_empty": -1.93}, "HSE06-D3(BJ)": {"highest_filled": -9.09, "lowest_empty": -1.75}}}}, "precursor_on_the_clean_surfaces": {"Cu(111)": {"cell": "0.88 nm², 64 atoms before the gas, 4×4 k-points and 510 eV", "doubts": ["Some of these results are doubtful; see the notes after them."], "whole_molecule": {"held_by": "3 bonds between its N and the face's Cu and 3 bonds between its Hf and the face's Cu", "shortest_distances_Å": {"its N to the face's Cu": 2.24, "its Hf to the face's Cu": 3.09}, "its_most_stretched_bond": "Hf–N, by 4%", "bader_charge_of_the_bound_molecule_e": 0.0, "binding_energy_eV": {"r²SCAN+rVV10": -1.37, "rev-vdW-DF2": -0.8, "optB88-vdW": -1.01, "spread": "0.57 eV (42%)"}, "vibrations": "calculated", "desorption": {"log10_prefactor_per_second_at_250_C": 21.4, "log10_rate_constant_per_second": {"r²SCAN+rVV10": [5.9, 8.9, 10.8], "rev-vdW-DF2": [12.6, "at once", "at once"], "optB88-vdW": [10.1, 12.3, "at once"], "spread": [6.7, null, null]}}}, "fastest_reaction_by_r²SCAN+rVV10_at_250_C": {"equation": "HfCp(NMe₂)₃ → C₁₁H₂₂HfN₃* + H*, by C–H scission", "doubts": ["Some of these results are doubtful; see the notes after them."], "sort": "scission of one of its C–H bonds", "lengths_at_its_top_Å": {"C–H, parting": 1.83}, "bader_charge_of_the_gas's_atoms_at_its_end_e": 0.03, "barrier_eV": {"r²SCAN+rVV10": 0.72, "rev-vdW-DF2": 0.46, "optB88-vdW": 0.47, "spread": "0.26 eV (36%)"}, "reaction_energy_eV": {"r²SCAN+rVV10": -0.87, "rev-vdW-DF2": -0.5, "optB88-vdW": -0.7, "spread": "0.37 eV (43%)"}, "vibrations": "calculated", "log10_prefactor_per_second_at_250_C": 15.0, "notes_on_the_results": {"doubts": ["By r²SCAN+rVV10 at 250 °C its H could return within a second, so its rate holds only if that H is carried off."]}}, "log10_rate_of_the_fastest_reaction_per_site_per_second": {"r²SCAN+rVV10": [4.1, 3.9, 3.3], "rev-vdW-DF2": [2.5, 1.6, 0.9], "optB88-vdW": [4.0, 3.3, 2.5], "spread": [1.6, 2.3, 2.4]}, "other_reactions": [{"equation": "HfCp(NMe₂)₃ → Hf(C₅H₅)(NMe₂)₂* + NMe₂*", "doubts": ["Some of these results are doubtful; see the notes after them."], "r²SCAN+rVV10": {"reaction_energy_eV": -1.3}, "notes_on_the_results": {"doubts": ["At 250 °C its product mostly falls back.", "On its path the molecule comes near its periodic image, so the values include that contact."]}}, {"equation": "HfCp(NMe₂)₃ → Hf(NMe₂)₃* + C₅H₅*", "doubts": ["Some of these results are doubtful; see the notes after them."], "r²SCAN+rVV10": {"reaction_energy_eV": -1.75}, "notes_on_the_results": {"doubts": ["Another proposed path, which might be lower, came to nothing in DFT.", "On its path the molecule comes near its periodic image, so the values include that contact.", "Its reaction energy is that of a lower form of the product, to which no way was calculated."]}}], "notes_on_the_results": {"doubts": ["The bound molecule comes within 2.3 Å of its periodic image, so its energy includes that contact."]}}, "SiO₂": {"cell": "1.45 nm², 101 atoms before the gas, 1×1 k-points and 540 eV", "doubts": ["Some of these results are doubtful; see the notes after them."], "whole_molecule": {"held_by": "1 hydrogen bond between its N and the face's H", "shortest_distances_Å": {"its N to the face's H": 1.6}, "its_most_stretched_bond": "Hf–N, by 5%", "bader_charge_of_the_bound_molecule_e": 0.15, "binding_energy_eV": {"r²SCAN+rVV10": -1.3, "rev-vdW-DF2": -1.15, "optB88-vdW": -1.51, "HSE06-D3(BJ)": -1.37, "ωB97M-V": -1.32, "spread": "0.36 eV (28%)"}, "vibrations": "calculated", "desorption": {"log10_prefactor_per_second_at_250_C": 20.6, "log10_rate_constant_per_second": {"r²SCAN+rVV10": [6.2, 9.0, 10.9], "rev-vdW-DF2": [8.0, 10.4, 12.0], "optB88-vdW": [3.7, 6.9, 9.1], "HSE06-D3(BJ)": [5.4, 8.3, 10.3], "ωB97M-V": [6.0, 8.8, 10.7], "spread": [4.3, 3.5, 2.9]}}}, "fastest_reaction_by_r²SCAN+rVV10_at_250_C": {"equation": "O–H* + HfCp(NMe₂)₃ → O–Hf(C₅H₅)(NMe₂)₂* + HNMe₂", "sort": "exchange of its NMe₂ with the face's O–H", "lengths_at_its_top_Å": {"O–H, parting": 1.85, "H–N, forming": 1.02, "Hf–O, forming": 2.92}, "barrier_eV": "Its top lies below the bound state that is given.", "reaction_energy_with_the_by_product_in_the_gas_eV": {"r²SCAN+rVV10": -1.74, "rev-vdW-DF2": -1.66, "optB88-vdW": -1.95, "HSE06-D3(BJ)": -1.9, "ωB97M-V": -1.85, "spread": "0.29 eV (17%)"}, "desorption_barrier_of_the_by_product_eV": {"r²SCAN+rVV10": 0.58, "rev-vdW-DF2": 0.46, "optB88-vdW": 0.57, "HSE06-D3(BJ)": 0.44, "ωB97M-V": 0.62, "spread": "0.18 eV (31%)"}, "vibrations": "calculated"}, "log10_rate_of_the_fastest_reaction_per_site_per_second": {"r²SCAN+rVV10": [4.1, 4.1, 4.0], "rev-vdW-DF2": [4.1, 4.1, 4.0], "optB88-vdW": [4.1, 4.1, 4.0], "HSE06-D3(BJ)": [4.1, 4.1, 4.0], "ωB97M-V": [4.1, 4.1, 4.0], "spread": [0.0, 0.0, 0.0]}, "other_reactions": [{"equation": "O–H* + HfCp(NMe₂)₃ → O–Hf(NMe₂)₃* + CpH", "doubts": ["Some of these results are doubtful; see the notes after them."], "r²SCAN+rVV10": {"reaction_energy_with_the_by_product_in_the_gas_eV": -0.67}, "notes_on_the_results": {"doubts": ["Another proposed path, which might be lower, came to nothing in DFT."]}}], "notes_on_the_results": {"doubts": ["One of its paths starts from a minimum at about -1.8 eV in r²SCAN+rVV10, which lies below the bound molecule but wasn't counted as whole. A molecule that settles there is held more firmly, and may face higher barriers, than is given."]}}}, "inhibitor_on_the_clean_surfaces": {"Cu(111)": {"cell": "1.48 nm², 108 atoms before the gas, 3×3 k-points and 510 eV", "doubts": ["Some of these results are doubtful; see the notes after them."], "whole_molecule": {"held_by": "1 bond between its N and the face's Cu", "shortest_distances_Å": {"its N to the face's Cu": 2.31}, "its_most_stretched_bond": "Si–N, by 4%", "bader_charge_of_the_bound_molecule_e": -0.07, "binding_energy_eV": {"r²SCAN+rVV10": -1.82, "rev-vdW-DF2": -1.36, "optB88-vdW": -1.68, "spread": "0.46 eV (25%)"}, "vibrations": "calculated", "desorption": {"log10_prefactor_per_second_at_250_C": 20.7, "log10_rate_constant_per_second": {"r²SCAN+rVV10": [-1.0, 3.2, 6.0], "rev-vdW-DF2": [4.5, 7.6, 9.7], "optB88-vdW": [0.8, 4.6, 7.2], "spread": [5.5, 4.4, 3.7]}}}, "fastest_reaction_by_r²SCAN+rVV10_at_250_C": {"equation": "SiMe₂(nOct)(NMe₂) → C₁₂H₂₈NSi* + H*, by C–H scission", "doubts": ["Some of these results are doubtful; see the notes after them."], "sort": "scission of one of its C–H bonds", "lengths_at_its_top_Å": {"C–H, parting": 1.68}, "bader_charge_of_the_gas's_atoms_at_its_end_e": -0.69, "barrier_eV": {"r²SCAN+rVV10": 1.18, "rev-vdW-DF2": 1.28, "optB88-vdW": 1.39, "spread": "0.21 eV (18%)"}, "top_eV": {"r²SCAN+rVV10": -0.64, "rev-vdW-DF2": -0.09, "optB88-vdW": -0.28, "spread": "0.55 eV (86%)"}, "reaction_energy_eV": {"r²SCAN+rVV10": -1.59, "rev-vdW-DF2": -0.88, "optB88-vdW": -1.06, "spread": "0.71 eV (45%)"}, "vibrations": "calculated", "log10_prefactor_per_second_at_250_C": 12.1, "notes_on_the_results": {"doubts": ["By r²SCAN+rVV10 at 250 °C its H could return within a second, so its rate holds only if that H is carried off.", "On its path the molecule comes near its periodic image, so the values include that contact.", "Its reaction energy is that of a lower form of the product, to which no way was calculated."]}}, "log10_rate_of_the_fastest_reaction_per_site_per_second": {"r²SCAN+rVV10": [-0.2, 2.1, 2.8], "rev-vdW-DF2": [-1.4, -1.2, -1.6], "optB88-vdW": [-2.8, 0.0, 0.0], "spread": [2.6, 3.3, 4.4]}, "other_reactions": [{"equation": "SiMe₂(nOct)(NMe₂) → SiMe₂(nOct)* + NMe₂*", "doubts": ["Some of these results are doubtful; see the notes after them."], "r²SCAN+rVV10": {"reaction_energy_eV": -1.25}, "notes_on_the_results": {"doubts": ["At 250 °C its product mostly falls back.", "On its path the molecule comes near its periodic image, so the values include that contact."]}}], "notes_on_the_results": {"doubts": ["The bound molecule comes within 2.6 Å of its periodic image, so its energy includes that contact."]}}, "SiO₂": {"cell": "2.90 nm², 202 atoms before the gas, 1×1 k-points and 540 eV", "doubts": ["Some of these results are doubtful; see the notes after them."], "whole_molecule": {"held_by": "1 hydrogen bond between its N and the face's H", "shortest_distances_Å": {"its N to the face's H": 1.51}, "its_most_stretched_bond": "Si–N, by 4%", "bader_charge_of_the_bound_molecule_e": 0.14, "binding_energy_eV": {"r²SCAN+rVV10": -1.35, "rev-vdW-DF2": -1.29, "optB88-vdW": -1.67, "HSE06-D3(BJ)": -1.47, "ωB97M-V": -1.33, "spread": "0.38 eV (28%)"}, "vibrations": "calculated", "desorption": {"log10_prefactor_per_second_at_250_C": 20.0, "log10_rate_constant_per_second": {"r²SCAN+rVV10": [4.8, 7.7, 9.7], "rev-vdW-DF2": [5.5, 8.3, 10.1], "optB88-vdW": [1.0, 4.6, 7.1], "HSE06-D3(BJ)": [3.3, 6.5, 8.7], "ωB97M-V": [5.0, 7.9, 9.8], "spread": [4.5, 3.7, 3.0]}}}, "fastest_reaction_by_r²SCAN+rVV10_at_250_C": {"equation": "O–H* + SiMe₂(nOct)(NMe₂) → O–SiMe₂(nOct)* + HNMe₂", "doubts": ["Its top is the highest structure on the lowest way through all that DFT's search calculated, and may be no true saddle.", "Some of these results are doubtful; see the notes after them."], "sort": "exchange of its NMe₂ with the face's O–H", "lengths_at_its_top_Å": {"O–H, parting": 1.89, "H–N, forming": 1.03, "Si–O, forming": 2.22}, "barrier_eV": {"r²SCAN+rVV10": 0.7, "rev-vdW-DF2": 0.7, "optB88-vdW": 0.63, "HSE06-D3(BJ)": 0.77, "ωB97M-V": 0.57, "spread": "0.20 eV (29%)"}, "top_eV": {"r²SCAN+rVV10": -0.65, "rev-vdW-DF2": -0.59, "optB88-vdW": -1.04, "HSE06-D3(BJ)": -0.7, "ωB97M-V": -0.76, "spread": "0.45 eV (69%)"}, "reaction_energy_with_the_by_product_in_the_gas_eV": {"r²SCAN+rVV10": -1.1, "rev-vdW-DF2": -1.0, "optB88-vdW": -1.26, "HSE06-D3(BJ)": -1.2, "ωB97M-V": -1.14, "spread": "0.26 eV (24%)"}, "the_same_with_the_product_settled_to_a_lower_form_which_the_rates_do_not_use_eV": {"r²SCAN+rVV10": -1.21, "rev-vdW-DF2": -1.09, "optB88-vdW": -1.4, "HSE06-D3(BJ)": -1.31, "ωB97M-V": -1.27, "spread": "0.31 eV (26%)"}, "desorption_barrier_of_the_by_product_eV": {"r²SCAN+rVV10": 0.51, "rev-vdW-DF2": 0.46, "optB88-vdW": 0.67, "HSE06-D3(BJ)": 0.49, "ωB97M-V": 0.55, "spread": "0.21 eV (41%)"}, "vibrations": "calculated", "log10_prefactor_per_second_at_250_C": 11.6, "notes_on_the_results": {"doubts": ["An approximate top stands in for its transition state, so its rate is rough."]}}, "log10_rate_of_the_fastest_reaction_per_site_per_second": {"r²SCAN+rVV10": [1.8, 1.3, 0.5], "rev-vdW-DF2": [1.5, 0.7, 0.1], "optB88-vdW": [2.7, 4.3, 3.6], "HSE06-D3(BJ)": [1.1, 1.7, 0.9], "ωB97M-V": [3.3, 2.3, 1.4], "spread": [2.2, 3.6, 3.5]}, "notes_on_the_results": {"doubts": ["The bound molecule comes within 2.9 Å of its periodic image, so its energy includes that contact."]}}}, "inhibitor_layers": {"Cu(111)": {"form": "a layer of SiC₁₂H₂₈N from SiMe₂(nOct)(NMe₂), held by C–Cu and N–Cu bonds (SiMe₂(nOct)(NMe₂) → SiC₁₂H₂₈N* + ½ H₂)", "molecules_in_the_cell": 2, "molecules_per_nm2": 1.3, "height_Å": 7.3, "bonds_to_the_face": {"C–Cu": {"for_each_molecule": 2.5, "mean_Å": 2.23}, "N–Cu": {"for_each_molecule": 1.0, "mean_Å": 2.25}}, "share_of_the_face_hidden_from_above": 0.96, "widest_opening_from_above_Å": 1.1, "widest_opening_with_one_missing_Å": 6.5, "energy_of_adding_the_first_eV": {"r²SCAN+rVV10": -1.18, "rev-vdW-DF2": -0.66, "optB88-vdW": -0.91, "spread": "0.52 eV (44%)"}, "loss_by_heat": {"equation": "C₁₂H₂₈NSi* → CH₂* + C₁₁H₂₆NSi*", "doubts": ["Only the scission of one of each molecule's Si–C bonds was searched. Its other bonds may part far sooner.", "Some of these results are doubtful; see the notes after them."], "reaction_energy_eV": {"rev-vdW-DF2": 1.42, "optB88-vdW": 1.6}, "vibrations": "estimated", "log10_rate_of_crossing_its_top_per_molecule_per_second": {"rev-vdW-DF2": [-4.0, -0.7, 1.6], "optB88-vdW": [-6.1, -2.3, 0.2]}, "notes_on_the_results": {"doubts": ["Its energy rises all the way to its products, with no transition state. By r²SCAN+rVV10 at 250 °C its product mostly falls back, so its rate of crossing is an upper limit on its decomposing by this path.", "In C₁₂H₂₈NSi* → CH₂* + C₁₁H₂₆NSi* nothing was followed to the gas. Its products lie where the path ended, which may be far above their lowest places. So the molecule may decompose nearly as fast as it crosses that top."]}}, "loss_by_H₂O": {"equation": "C₁₂H₂₈NSi* + H₂O → SiMe₂(nOct)(NMe₂) + OH*", "doubts": ["Some of these results are doubtful; see the notes after them."], "top_eV": {"r²SCAN+rVV10": 0.63, "rev-vdW-DF2": 0.7, "optB88-vdW": 0.62, "spread": "0.08 eV (13%)"}, "reaction_energy_with_the_by_product_in_the_gas_eV": {"r²SCAN+rVV10": 1.01, "rev-vdW-DF2": 0.84, "optB88-vdW": 1.15, "spread": "0.31 eV (31%)"}, "the_same_with_the_product_settled_to_a_lower_form_which_the_rates_do_not_use_eV": {"r²SCAN+rVV10": 0.88, "rev-vdW-DF2": 0.71, "optB88-vdW": 1.01, "spread": "0.30 eV (34%)"}, "vibrations": "calculated", "log10_rate_per_molecule_per_second": {"r²SCAN+rVV10": [-4.6, -3.3, -2.4], "rev-vdW-DF2": [-5.4, -4.0, -2.9], "optB88-vdW": [-4.5, -3.2, -2.3], "spread": [0.9, 0.8, 0.6]}, "notes_on_the_results": {"doubts": ["On its path the molecule comes near its periodic image, so the values include that contact."]}}}, "SiO₂": {"form": "a layer of SiC₁₀H₂₃ from SiMe₂(nOct)(NMe₂), held by Si–O bonds, in place of some of the face's H (SiMe₂(nOct)(NMe₂) + H* → SiC₁₀H₂₃* + C₂H₇N)", "molecules_in_the_cell": 4, "molecules_per_nm2": 2.8, "height_Å": 10.0, "bonds_to_the_face": {"Si–O": {"for_each_molecule": 1.0, "mean_Å": 1.67}}, "share_of_the_face_hidden_from_above": 0.99, "widest_opening_from_above_Å": 0.6, "widest_opening_with_one_missing_Å": 3.1, "face's_protons_left_in_the_cell": {"O–H": 2}, "energy_of_adding_the_first_eV": {"r²SCAN+rVV10": -1.47, "rev-vdW-DF2": -1.38, "optB88-vdW": -1.76, "HSE06-D3(BJ)": -1.64, "ωB97M-V": -1.55, "spread": "0.38 eV (26%)"}, "loss_by_heat": {"equation": "C₁₀H₂₃OSi* + H* → C₁₀H₂₄OSi", "doubts": ["Some of these results are doubtful; see the notes after them."], "top_eV": {"r²SCAN+rVV10": 2.11, "rev-vdW-DF2": 2.0, "optB88-vdW": 2.07, "HSE06-D3(BJ)": 2.16, "ωB97M-V": 2.12, "spread": "0.16 eV (8%)"}, "reaction_energy_with_the_by_product_in_the_gas_eV": {"r²SCAN+rVV10": 3.26, "rev-vdW-DF2": 3.15, "optB88-vdW": 3.68, "HSE06-D3(BJ)": 3.35, "ωB97M-V": 3.38, "spread": "0.53 eV (16%)"}, "vibrations": "calculated", "log10_rate_per_molecule_per_second": {"r²SCAN+rVV10": [-17.4, -10.2, -5.4], "rev-vdW-DF2": [-16.1, -9.2, -4.6], "optB88-vdW": [-22.4, -14.2, -8.7], "HSE06-D3(BJ)": [-18.4, -11.0, -6.1], "ωB97M-V": [-18.9, -11.4, -6.3], "spread": [6.3, 5.0, 4.1]}, "notes_on_the_results": {"doubts": ["Its saddle is that of one stage of the reaction, and wasn't joined to the reactants and the product, so a higher one may lie on the way.", "The step C₁₀H₂₃OSi* + H* → C₁₀H₂₄OSi uses up a cell's 2 remaining acidic H, so by itself it can take at most 2 of its 4 molecules, and only thins the layer.", "The layer is crowded, in that its weakest molecule gains 0.5 eV less than a lone one in r²SCAN+rVV10. Any one molecule's loss can relieve that, so a fast loss may only thin the layer."]}}, "loss_by_H₂O": {"equation": "C₁₀H₂₃Si* + H₂O → C₁₀H₂₄OSi + H*", "doubts": ["Some of these results are doubtful; see the notes after them."], "top_eV": {"r²SCAN+rVV10": 0.99, "rev-vdW-DF2": 1.04, "optB88-vdW": 1.02, "HSE06-D3(BJ)": 1.17, "ωB97M-V": 1.04, "spread": "0.18 eV (18%)"}, "reaction_energy_with_the_by_product_in_the_gas_eV": {"r²SCAN+rVV10": 1.02, "rev-vdW-DF2": 1.03, "optB88-vdW": 1.6, "HSE06-D3(BJ)": 1.19, "ωB97M-V": 1.29, "spread": "0.58 eV (57%)"}, "vibrations": "calculated", "log10_rate_per_molecule_per_second": {"r²SCAN+rVV10": [-11.6, -9.3, -7.7], "rev-vdW-DF2": [-12.2, -9.7, -8.0], "optB88-vdW": [-11.9, -9.5, -7.9], "HSE06-D3(BJ)": [-13.7, -10.9, -9.1], "ωB97M-V": [-12.2, -9.7, -8.1], "spread": [2.1, 1.6, 1.4]}, "notes_on_the_results": {"doubts": ["The layer is crowded, in that its weakest molecule gains 0.5 eV less than a lone one in r²SCAN+rVV10. Any one molecule's loss can relieve that, so a fast loss may only thin the layer."]}}}}, "precursor_on_a_full_layer": {"Cu(111)": {"note": "These take the layer as given, though r²SCAN+rVV10 doesn't show it to stay at 350 °C.", "cell": "1.48 nm², with 192 atoms in the slab and its layer, 2×2 k-points and a cutoff of 510 eV", "not_searched": ["The clean face's reaction HfCp(NMe₂)₃ → Hf(NMe₂)₃* + C₅H₅* wasn't searched here."], "whole_molecule": {"held_by": "no bond or hydrogen bond, going by distances", "shortest_distances_Å": {"its Hf to an inhibitor's H": 3.36}, "height_of_its_Hf_above_the_undisturbed_layer's_highest_heavy_atom_Å": 1.8, "bader_charge_of_the_bound_molecule_e": 0.01, "binding_energy_eV": {"r²SCAN+rVV10": -0.77, "rev-vdW-DF2": -0.68, "optB88-vdW": -1.0, "spread": "0.32 eV (42%)"}, "vibrations": "estimated", "desorption": {"log10_prefactor_per_second_at_250_C": 19.1, "log10_rate_constant_per_second": {"r²SCAN+rVV10": [11.3, 12.8, "at once"], "rev-vdW-DF2": [12.3, "at once", "at once"], "optB88-vdW": [8.5, 10.6, 11.9], "spread": [3.8, null, null]}}}, "fastest_reaction_by_r²SCAN+rVV10_at_250_C": {"equation": "HfCp(NMe₂)₃ → C₁₁H₂₂HfN₃* + H*, by C–H scission", "doubts": ["Some of these results are doubtful; see the notes after them."], "sort": "scission of one of its C–H bonds", "lengths_at_its_top_Å": {"C–H, parting": 1.99}, "barrier_eV": {"r²SCAN+rVV10": 1.44, "rev-vdW-DF2": 1.5, "optB88-vdW": 1.48, "spread": "0.06 eV (4%)"}, "reaction_energy_eV": {"r²SCAN+rVV10": 0.43, "rev-vdW-DF2": 0.56, "optB88-vdW": 0.18, "spread": "0.38 eV (88%)"}, "vibrations": "estimated", "log10_prefactor_per_second_at_250_C": 11.9, "notes_on_the_results": {"doubts": ["By r²SCAN+rVV10 at 250 °C its H could return within a second, so its rate holds only if that H is carried off.", "Its product has a HfC₁₁H₂₂N₃ with no bond to the face or the layer. Whether that would stay wasn't calculated.", "The search moved inhibitors by up to 2.5 Å across the face, and the energies include that. No barrier to those moves was calculated, so the layer may block more than this shows."]}}, "log10_rate_of_the_fastest_reaction_per_site_per_second": {"r²SCAN+rVV10": [-10.7, -9.3, -8.4], "rev-vdW-DF2": [-12.5, -10.7, -9.5], "optB88-vdW": [-8.4, -7.5, -6.8], "spread": [4.1, 3.2, 2.7]}, "other_reactions": [{"equation": "HfCp(NMe₂)₃ → Hf(C₅H₅)(NMe₂)₂* + NMe₂*", "doubts": ["Some of these results are doubtful; see the notes after them."], "r²SCAN+rVV10": {"reaction_energy_eV": 1.6}, "notes_on_the_results": {"doubts": ["At 250 °C its product mostly falls back.", "Its saddle wasn't followed down to the reactants and the products."]}}, {"equation": "[C₁₂H₂₈NSi]* + HfCp(NMe₂)₃ → NMe₂* + [C₁₂H₂₈NSi]Hf(C₅H₅)(NMe₂)₂*, where the inhibitor's group is in square brackets", "r²SCAN+rVV10": {"reaction_energy_eV": 0.65}}]}, "SiO₂": {"cell": "1.45 nm², with 233 atoms in the slab and its layer, 1×1 k-points and a cutoff of 540 eV", "not_searched": ["The clean face's reaction O–H* + HfCp(NMe₂)₃ → O–Hf(NMe₂)₃* + CpH wasn't searched here."], "whole_molecule": {"held_by": "no bond or hydrogen bond, going by distances", "shortest_distances_Å": {"its H to an inhibitor's H": 2.2}, "height_of_its_Hf_above_the_undisturbed_layer's_highest_heavy_atom_Å": -1.1, "bader_charge_of_the_bound_molecule_e": 0.03, "binding_energy_eV": {"r²SCAN+rVV10": -1.07, "rev-vdW-DF2": -0.99, "optB88-vdW": -1.44, "HSE06-D3(BJ)": -1.08, "ωB97M-V": -1.24, "spread": "0.45 eV (42%)"}, "vibrations": "estimated", "desorption": {"log10_prefactor_per_second_at_250_C": 19.1, "log10_rate_constant_per_second": {"r²SCAN+rVV10": [7.7, 9.9, 11.4], "rev-vdW-DF2": [8.6, 10.6, 12.0], "optB88-vdW": [3.3, 6.3, 8.4], "HSE06-D3(BJ)": [7.6, 9.8, 11.3], "ωB97M-V": [5.7, 8.3, 10.0], "spread": [5.3, 4.3, 3.6]}}}, "log10_rate_of_the_fastest_reaction_per_site_per_second": {"r²SCAN+rVV10": [-37.8, -32.0, -28.0], "rev-vdW-DF2": [-42.5, -35.7, -31.1], "optB88-vdW": [-37.3, -30.9, -27.1], "HSE06-D3(BJ)": [-41.7, -35.1, -30.6], "ωB97M-V": [-31.0, -26.5, -23.4], "spread": [11.5, 9.2, 7.7]}}}, "precursor_on_a_layer_with_one_molecule_missing": {"Cu(111)": {"note": "These take the layer as given, though r²SCAN+rVV10 doesn't show it to stay at 350 °C.", "cell": "1.48 nm², with 150 atoms in the slab and its layer, 2×2 k-points and a cutoff of 510 eV", "not_searched": ["No further reaction was searched, since in the learned potential the precursor reacts freely with the face itself."], "whole_molecule": {"held_by": "no bond or hydrogen bond, going by distances", "shortest_distances_Å": {"its H to the face's Cu": 2.23}, "height_of_its_Hf_above_the_undisturbed_layer's_highest_heavy_atom_Å": -0.4, "bader_charge_of_the_bound_molecule_e": -0.03, "binding_energy_eV": {"r²SCAN+rVV10": -1.43, "rev-vdW-DF2": -1.18, "optB88-vdW": -1.6, "spread": "0.42 eV (29%)"}, "vibrations": "estimated", "desorption": {"log10_prefactor_per_second_at_250_C": 19.1, "log10_rate_constant_per_second": {"r²SCAN+rVV10": [3.4, 6.5, 8.5], "rev-vdW-DF2": [6.4, 8.9, 10.5], "optB88-vdW": [1.3, 4.8, 7.1], "spread": [5.1, 4.1, 3.4]}}}, "fastest_reaction_by_r²SCAN+rVV10_at_250_C": {"equation": "HfCp(NMe₂)₃ → C₁₁H₂₂HfN₃* + H*, by C–H scission", "doubts": ["Some of these results are doubtful; see the notes after them."], "sort": "scission of one of its C–H bonds", "lengths_at_its_top_Å": {"C–H, parting": 1.84}, "barrier_eV": {"r²SCAN+rVV10": 0.71, "rev-vdW-DF2": 0.67, "optB88-vdW": 0.74, "spread": "0.07 eV (10%)"}, "top_eV": {"r²SCAN+rVV10": -0.72, "rev-vdW-DF2": -0.51, "optB88-vdW": -0.86, "spread": "0.35 eV (49%)"}, "reaction_energy_eV": {"r²SCAN+rVV10": -1.02, "rev-vdW-DF2": -0.76, "optB88-vdW": -1.12, "spread": "0.36 eV (35%)"}, "vibrations": "estimated", "log10_prefactor_per_second_at_250_C": 12.7, "notes_on_the_results": {"doubts": ["By r²SCAN+rVV10 at 250 °C its H could return within a second, so its rate holds only if that H is carried off."]}}, "log10_rate_of_the_fastest_reaction_per_site_per_second": {"r²SCAN+rVV10": [4.1, 4.0, 3.5], "rev-vdW-DF2": [3.7, 2.7, 1.9], "optB88-vdW": [4.1, 4.1, 4.0], "spread": [0.4, 1.4, 2.1]}}, "SiO₂": {"cell": "1.45 nm², with 200 atoms in the slab and its layer, 1×1 k-points and a cutoff of 540 eV", "not_searched": ["The clean face's reaction O–H* + HfCp(NMe₂)₃ → O–Hf(NMe₂)₃* + CpH wasn't searched here."], "whole_molecule": {"held_by": "no bond or hydrogen bond, going by distances", "shortest_distances_Å": {"its H to an inhibitor's H": 2.17}, "height_of_its_Hf_above_the_undisturbed_layer's_highest_heavy_atom_Å": -0.9, "bader_charge_of_the_bound_molecule_e": 0.02, "binding_energy_eV": {"r²SCAN+rVV10": -0.84, "rev-vdW-DF2": -0.77, "optB88-vdW": -1.22, "HSE06-D3(BJ)": -0.89, "ωB97M-V": -0.99, "spread": "0.45 eV (54%)"}, "vibrations": "estimated", "desorption": {"log10_prefactor_per_second_at_250_C": 19.1, "log10_rate_constant_per_second": {"r²SCAN+rVV10": [10.4, 12.1, "at once"], "rev-vdW-DF2": [11.2, 12.7, "at once"], "optB88-vdW": [5.9, 8.5, 10.2], "HSE06-D3(BJ)": [9.8, 11.6, 12.8], "ωB97M-V": [8.6, 10.6, 12.0], "spread": [5.3, 4.2, null]}}}, "log10_rate_of_the_fastest_reaction_per_site_per_second": {"r²SCAN+rVV10": [-7.5, -7.2, -7.0], "rev-vdW-DF2": [-11.2, -10.2, -9.5], "optB88-vdW": [-5.8, -5.8, -5.8], "HSE06-D3(BJ)": [-9.8, -9.1, -8.6], "ωB97M-V": [-5.1, -5.3, -5.4], "spread": [6.1, 4.9, 4.1]}, "other_reactions": [{"equation": "O–[C₁₀H₂₃Si]* + HfCp(NMe₂)₃ → O–Hf(C₅H₅)(NMe₂)₂* + [C₁₀H₂₃Si]NMe₂, where the inhibitor's group is in square brackets", "r²SCAN+rVV10": {"reaction_energy_with_the_by_product_in_the_gas_eV": 0.03}, "notes_on_the_results": {"doubts": ["The search met a form of the layer that lies 0.50 eV below the one that it was given, and its energies count from that."]}}], "notes_on_the_results": {"doubts": ["The search met a form of the layer that lies 0.50 eV below the one that it was given, and its energies count from that.", "The precursor binds less strongly here than on the full layer. That layer's pose was tried here too, less the missing molecule, and did worse than there."]}}}, "comparison": {"about": "These are calculated steps on ideal slabs, and no forecast of whether or where a film grows, even where the methods agree. A rule that we built on such steps called 22 of 50 published cases of selective deposition rightly (44%), where always saying “no selectivity” gets 25. What follows comes from the same states as the rates above. The precursor's uptake is how often an empty site gains it for at least a second. Where the bound molecule stays that long, every collision is assumed to count, less any that a calculated saddle before that state turns back. Otherwise it's the collisions times the chance of its likeliest reaction that leaves its central atom there. It has a range where a product can fall back or carry that atom off, or where the whole molecule, if it ignored its neighbours, would fill most sites but leaves within a second, as the further step that uses that state up takes a second or no time. Where r²SCAN+rVV10 has a by-product leave within that second, its calculated exit is the further step, and gives no range. By our own criterion the inhibitor stays where a lone molecule takes the layer's form within 100 s at 100 Pa, and then can't return to the gas within a second. A form that loses an H to a metal, or an acidic one to a bare metallic nitride's N or a metal's adsorbed O (whose hop to the metal is assumed), stays instead unless it's over 0.2 eV uphill in free energy, with that H adsorbed or gone as H₂ at 0.1 Pa, and always where we lack the H's energy. The layer is then taken to be complete, unless heat removes one of its molecules, or takes one over the top of a scission on a metal (other than a β hydrogen's), within a second, which may only thin it, and the precursor then has no rate. Nor has it where a form that wouldn't last crosses such a top, or loses one of two fragments other than H, sooner than it returns to the gas. Otherwise, where no form stays the surface is taken to be clean, though a few molecules may still break there, and where only another form does, whose layer wasn't calculated, the precursor has no rate. A layer is full by our own cut-off on what a further molecule gains, and a missing molecule's site is as it was before the inhibitor came. Further bonds, cross-links and reactions of a molecule's leftover ligands are left out, and only a few sorts of loss were searched. A form that has given off a by-product is assumed not to return, though on a hydroxylated oxide it might, by taking a neighbouring OH's proton.", "the_inhibitor's_fate": {"Cu(111)": {"note": "These leave out a possible way of decomposing, which wasn't searched.", "rev-vdW-DF2": ["stays only if its by-product can't return", "doesn't stay", "doesn't stay"], "optB88-vdW": ["reacts too slowly to stay", "stays only if its by-product can't return", "doesn't stay"]}, "SiO₂": {"r²SCAN+rVV10": ["stays", "stays", "stays"], "rev-vdW-DF2": ["stays", "stays", "stays"], "optB88-vdW": ["stays", "stays", "stays"], "HSE06-D3(BJ)": ["stays", "stays", "stays"], "ωB97M-V": ["stays", "stays", "stays"]}}, "log10_of_the_precursor's_uptake_on_Cu(111)_over_that_on_SiO₂": {"without the inhibitor": {"r²SCAN+rVV10": [0.0, -0.1, -0.8], "rev-vdW-DF2": [-1.6, -2.5, -3.1], "optB88-vdW": [-0.1, -0.8, -1.6], "spread": [1.6, 2.4, 2.3]}}, "at_250_C": {"without the inhibitor": "By r²SCAN+rVV10, on Cu(111) the precursor is taken up by reacting (HfCp(NMe₂)₃ → C₁₁H₂₂HfN₃* + H*, by C–H scission), at about 10^4 s⁻¹. On Cu(111) that holds only if the H that it loses doesn't return, which is unlikely unless it reacts further, as the step is uphill in free energy even with that H gone as H₂. On SiO₂ the precursor is taken up by reacting (O–H* + HfCp(NMe₂)₃ → O–Hf(C₅H₅)(NMe₂)₂* + HNMe₂), at about 10^4 s⁻¹. Its calculated uptake is within tenfold on the two by r²SCAN+rVV10 and optB88-vdW, but at least tenfold faster on SiO₂ by rev-vdW-DF2. It's over 1 s⁻¹ on both by all 3 methods."}}}